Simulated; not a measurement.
{"formula": "La21Mn8C12Bi7", "space_group": "Fm-3m", "property": "vacancy", "of": {"defect": "Mn vacancy", "charge": 0}, "method": {"name": "r²SCAN supercell, relaxed in a fixed cell", "program": "dft", "known_error": "In 25 pure metals the vacancy's energy was 0.3 eV from the measured one on average and up to 1.1 eV off; no alloy or metallic compound was checked, and of magnetic compounds only two oxides, whose O vacancies were 0.3 and 0.9 eV too high."}, "notes": ["It is in an antiferromagnetic supercell of 48 atoms that repeats every 11.8 Å.", "In the compound the chemical potential of Mn is at most its element's, and wherever it is lower, the vacancy costs less by as much.", "The values leave out spin–orbit coupling.", "The remaining notes are on the crystal's structure and ground state.", "r²SCAN can give a metal moments that are too large, or that the real one lacks, and can choose the wrong order."], "caution": "The crystal's structure or ground state is in some doubt; see the notes after the results.", "structure": {"cell": {"a": 16.755}, "sites": [["La", "4a", 0, 0, 0], ["La", "32f", 0.1383, 0.1383, 0.1383], ["La", "48i", 0.5, 0.1713, 0.1713], ["Mn", "32f", 0.306, 0.306, 0.306], ["C", "48g", 0.1046, 0.25, 0.25], ["Bi", "4b", 0.5, 0.5, 0.5], ["Bi", "24e", 0.2066, 0, 0]], "relaxed_in": "r²SCAN", "starting_structure": "a measured one from the Crystallography Open Database"}, "values": {"formation_energy_with_its_atom_put_in_its_element_eV": 2.16, "the_same_with_no_atom_moved_eV": 3.01, "element_as": "antiferromagnetic δ-Mn (space group Im-3m, lower in r²SCAN than its usual form)", "change_of_net_moment_muB": 3.3}, "ground_state": {"method": "r²SCAN", "program": "dft", "energy_above_hull_meV_per_atom": 0, "magnetic_order": "antiferromagnetic"}, "notes_on_the_results": {"notes": ["A magnetic order or a slight distortion makes its Mn atoms unlike, and this is the cheapest that was calculated.", "Relaxing moves the nearest atoms: 3 C by 0.26 Å outwards on average.", "A learned potential (PET-OMat) gave DFT its first guesses, and found no other low minimum by pushing the atoms around this vacancy. DFT also started from the undistorted crystal, and that gave the form that counts. Also relaxed: Mn from its first guess, 0.06 eV higher (its largest move is C's 0.33 Å); another Mn, 0.33 eV higher (its largest move is C's 0.29 Å). Part of that comparison is only on the relaxation's coarser k-points.", "The remaining notes are on the crystal's structure and ground state.", "In its magnetic order, a distortion shifts atoms by up to 0.09 Å, which is averaged out in the structure that is given."]}, "run_times": {"this_property": ["The learned potential PET-OMat, relaxations of a supercell with a vacancy (47 atoms, 2 defect positions): 52 s on 16 vCPUs (AMD EPYC).", "r²SCAN relaxation in a fixed cell, 4 runs (16 k-points, spin-polarised): from 85 s (47 atoms, 7 steps) to 5.4 min (47 atoms, 10 steps) on 16 vCPUs (AMD EPYC), summing to 13 min.", "r²SCAN single point, 7 runs (spin-polarised): from 44 s (48 atoms, 16 k-points) to 10 min (47 atoms, 5×5×5 k-mesh) on 16 vCPUs (AMD EPYC), summing to 29 min.", "Together these used 12 vCPU-hours.", "Its runs, timed or not, include those on the perfect crystal, but not any shared ones behind its element's energy."]}}